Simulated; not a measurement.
{"formula": "Rb2NaYF6", "space_group": "Fm-3m", "property": "Seebeck coefficient against doping and temperature", "of": {"carriers": "electrons"}, "method": {"name": "Boltzmann equation at a constant relaxation time, on r²SCAN's bands with spin–orbit coupling", "program": "The DFT code and BoltzTraP2 26.3.1", "known_error": "In our only tests with gaps over 1 eV in r²SCAN, on three oxides and TiCoSb, whose gaps reach 2.2 eV, it fell short of all 14 measured coefficients, typically by a third."}, "notes": ["BoltzTraP2 interpolated the bands from 36 k-points that symmetry leaves distinct, and misses further points near the edges by about 2 meV.", "Each mass is that of one parabolic band with as many electrons and the same conductivity or Seebeck coefficient.", "While one sign of carrier conducts, the coefficient depends on how the relaxation time changes with energy, and not on its length. The second set of values has scattering in proportion to the density of states, which in doped crystals missed measurements by more, nearly always falling short, and sometimes had the wrong sign.", "The highest power factor is sought among the dopings of 10¹⁷ to 10²¹ per cm³ that give the coefficient the carriers' own sign, and leave the Fermi level within 0.5 eV of the gap.", "Doping only moves the Fermi level in the static crystal's bands, which is crude at 10²¹ per cm³. Phonon drag and polarons are left out, and whether the crystal can be so doped or so heated isn't calculated.", "The remaining notes are on the crystal's structure and ground state.", "The gap of a halide in r²SCAN is typically 25 to 35% too narrow, by our tests."], "caution": "Some of these results are doubtful; see the notes after them.", "structure": {"cell": {"a": 8.829}, "sites": [["Rb", "8c", 0.25, 0.25, 0.25], ["Na", "4a", 0, 0, 0], ["Y", "4b", 0.5, 0.5, 0.5], ["F", "24e", 0.2554, 0, 0]], "relaxed_in": "r²SCAN", "starting_structure": "a measured one from the Crystallography Open Database"}, "values": {"net_doping_per_cm3": [1e+18, 1e+19, 1e+20, 1e+21], "seebeck_coefficient_microvolt_per_K": {"300 K": [-407, -216, -70, null], "600 K": [-497, -301, -126, null], "900 K": [-550, -353, -168, null]}, "seebeck_coefficient_with_scattering_by_density_of_states_microvolt_per_K": {"300 K": [-358, -174, -47, null], "600 K": [-450, -256, -91, null], "900 K": [-502, -306, -128, null]}, "conductivity_over_relaxation_time_1e18_per_ohm_m_s": {"300 K": [0.055, 0.54, 5.3, null], "600 K": [0.054, 0.54, 5.3, null], "900 K": [0.053, 0.53, 5.2, null]}, "fermi_level_above_the_conduction_band_bottom_eV": {"300 K": [-0.06, 0.01, 0.15, null], "600 K": [-0.17, -0.04, 0.13, null], "900 K": [-0.3, -0.12, 0.11, null]}, "conductivity_mass_in_electron_masses": {"300 K": [0.52, 0.52, 0.53, null], "600 K": [0.53, 0.53, 0.54, null], "900 K": [0.53, 0.53, 0.54, null]}, "seebeck_mass_in_electron_masses": {"300 K": [0.51, 0.51, 0.52, null], "600 K": [0.51, 0.51, 0.52, null], "900 K": [0.52, 0.52, 0.52, null]}, "highest_power_factor_over_relaxation_time_1e10_W_per_m_K2_s": {"300 K": 3.0, "600 K": 8.4, "900 K": 15}, "doping_at_that_power_factor_per_cm3": {"300 K": 3e+19, "600 K": 9e+19, "900 K": 2e+20}, "seebeck_coefficient_at_that_power_factor_microvolt_per_K": {"300 K": -130, "600 K": -131, "900 K": -134}, "gap_of_these_bands_eV": 7.59}, "ground_state": {"method": "r²SCAN", "program": "dft", "energy_above_hull_meV_per_atom": 3, "magnetic_order": "none"}, "notes_on_the_results": {"notes": ["The bands have a gap of 7.59 eV, against a gap of 7.60 eV without spin–orbit coupling.", "Within 0.3 eV of their bottom, the conduction bands have minima at Γ (one valley).", "A null Seebeck coefficient at one doping is where the Fermi level would lie over 0.5 eV beyond the gap, which wasn't calculated."]}, "run_times": {"this_property": ["r²SCAN+SOC single point with band energies, 2 runs (10 atoms, 4×4×4 k-mesh): 8 s (bands at 16 k-points) and 8 s (bands at 38 k-points) on 16 vCPUs (Intel Xeon).", "r²SCAN+SOC single point with band energies (10 atoms, 4×4×4 k-mesh, bands at 10 k-points): 14 s on 4 vCPUs (Intel Xeon).", "BoltzTraP2, band interpolation and Boltzmann transport (10 atoms, 16 bands, 36 irreducible k-points): 8 s on 4 vCPUs (AMD EPYC).", "BoltzTraP2, band interpolation and search for valleys (10 atoms, 16 bands, 36 irreducible k-points): 3 s on 4 vCPUs (AMD EPYC).", "Together these used 5.9 vCPU-minutes."]}}